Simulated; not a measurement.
{"formula": "RuP3", "space_group": "P-1", "property": "point defect", "of": {"defect": "Se on P's site", "site": ["P", "2i", 0.1825, 0.0519, 0.9409]}, "method": {"name": "HSE06 supercell at one k-point, with the atoms held where r²SCAN left them after a search in PBEsol, and corrected for its size", "program": "VASP 6.6.1, with our DFT code for the band gap and the permittivities, and pydefect 0.10.1 for the correction", "known_error": "Twenty donors' levels were 0.13 eV from measured ones on average, but the eight deeper than 0.1 eV were 0.3 off and the worst 1.2."}, "notes": ["Only the nearest neighbours are listed, so longer bonds may be left out.", "A shallow level's depth isn't the hybrid's own, since the model takes its mass and permittivity from the study in r²SCAN.", "The remaining notes are on the crystal's structure and ground state.", "The gap in r²SCAN is typically 20 to 30% too narrow, by our tests."], "caution": "Some of these results are doubtful; see the notes after them.", "structure": {"cell": {"a": 5.895, "b": 5.953, "c": 8.118, "alpha": 68.66, "beta": 70.26, "gamma": 72.78}, "sites": [["Ru", "2i", 0.2232, 0.3664, 0.0437], ["Ru", "2i", 0.2726, 0.0699, 0.6278], ["P", "2i", 0.1604, 0.7815, 0.3424], ["P", "2i", 0.1774, 0.6619, 0.7658], ["P", "2i", 0.1825, 0.0519, 0.9409], ["P", "2i", 0.3068, 0.4713, 0.5521], ["P", "2i", 0.3297, 0.0814, 0.3195], ["P", "2i", 0.3476, 0.6832, 0.0855]], "relaxed_in": "r²SCAN", "starting_structure": "a calculated one from the Materials Project"}, "values": {"host_band_gap_eV": 1.93, "stable_charges": [1, 0], "further_charges_may_be_stable": true, "transition_levels": [{"charges": "+1/0", "above_valence_band_eV": 1.91, "below_conduction_band_eV": 0.02, "kind": "shallow donor"}]}, "ground_state": {"method": "r²SCAN", "program": "our DFT code", "energy_above_hull_meV_per_atom": 0, "magnetic_order": "none"}, "notes_on_the_results": {"notes": ["Charges from +1 to −1 were calculated, in a supercell of 64 atoms whose images lie 9.5 Å apart. There, at one mean-value k-point, away from Γ, VASP relaxed twelve defect structures with PBEsol, and then, with r²SCAN, the best at each charge that the defect held. A relaxation stops, often at its first step in the second functional, once it is predicted to gain under 4 meV more in the first or 8 meV in the second, and that gain is counted. One that runs out of steps may have up to 50 meV left. The size correction (after Kumagai and Oba) uses a static permittivity of 20 to 21 by axis. Of three sites it is on the one that is lowest at a charge of +1, by 0.12 and 0.45 eV in PBEsol. Its other charges were started only there, and on another site its levels may differ. Of the six sites that P has, only three were calculated.", "VASP then ran HSE06 on two of the defect's structures and on the perfect cell, with the atoms held. Those are the states that were stable in r²SCAN or might become so, and the hybrid hasn't tested any other charge. The valence-band top is the perfect cell's highest level, moved by r²SCAN's step from its k-point to the true top, and the gap of 1.9 eV is HSE06's by our DFT code.", "As the Fermi level rises through the gap, the defect's charge goes from +1 to 0. (+1/0) is shallow: no deeper state of its electron was found, and a hydrogen-like model with a calculated band mass of 0.7 free-electron masses binds it by roughly 0.022 eV. No negative state was found to be stable in the gap.", "Counting from the valence-band top, the study from r²SCAN's energies, in the same gap, has (+1/0) shallow, about 0.022 eV from the conduction-band bottom by a hydrogen-like model.", "At a charge of +1, it has 2 P at 2.29 to 2.33 Å and 2 Ru at 2.43 to 2.47 Å, where P had 2 P at 2.18 to 2.21 Å and 2 Ru at 2.40 Å.", "In HSE06 some of the charge is in a band at a charge of 0, so that state is left out.", "This method can miss carriers that trap themselves on low-spin Co in its oxides, so it may miss one on Ru here, and a shallow level may in truth be deep. At a charge of −1 the extra electrons spread widely from each of the search's usual starting structures that settled in PBEsol, whose conduction band lies too low. So four distorted starting structures were relaxed again at a k-point where that band lies 0.12 eV higher. None gave a settled structure with those electrons localised in the gap. A DX centre isn't ruled out.", "These further numbers aren't settled. A state at a charge of 0 isn't counted, since some of the charge is in a band. If it is counted, then by HSE06's own states, at +1 and 0, (+1/0) lies 0.17 eV below the conduction-band bottom. The energy of so spread an electron depends on the cell. At its one k-point, the perfect crystal's lowest empty level lies 0.20 eV above the conduction-band bottom, and the electron gains up to 0.13 eV by exchange with itself."]}, "run_times": {"this_property": ["Our DFT code, r²SCAN single point (16 atoms, 48 k-points): 12 s on 4 vCPUs (AMD EPYC).", "Our DFT code, HSE06 single point with band energies (16 atoms, 75 k-points, bands at 5 k-points): 6.0 min on 16 vCPUs (AMD EPYC).", "Our DFT code, r²SCAN single point with band energies (16 atoms, 75 k-points, bands at 4 k-points): 7 s on 16 vCPUs (AMD EPYC).", "Our DFT code, r²SCAN DFPT Γ-point phonons, permittivity and Born charges with their ground state (16 atoms, 112 k-points, further k-points of its own for the field's response): 2.4 min on 16 vCPUs (AMD EPYC).", "pydefect, finite-size charge corrections, 12 runs: 2 to 3 s each on 4 vCPUs (AMD EPYC), summing to 33 s.", "Its runs, timed or not, include those on the perfect crystal, and the semilocal search for the defect's structures."]}}